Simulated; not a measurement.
{"series": "Ta adatoms at steps of Co", "what_changes": "the step", "about": "These values are gathered from the members' own records, and the series may have further members that aren't given here. A pair of members is compared in the methods that have both. The methods disagree on it if two put it in opposite orders, each by more than any stated margin, and it's otherwise too close to tell if one is within that margin. Signs are counted likewise. A percentage is null where the mean size is within the margin. Agreement between methods doesn't show that they're right.", "quantities": [{"quantity": "barrier for hopping along the step's foot, in eV", "methods_and_checks": ["Plane-wave PAW in the DFT code. Sites and paths were searched on a learned potential that was corrected to each member's first method, and were converged in every semilocal one, while any hybrid's values are single points. The steps lie only four to six rows apart, and wider terraces weren't tried. That, the slab's thinness and its k-mesh can each move a small value by a large part of itself. A barrier for hopping is the highest saddle on the lowest route that was found from the adatom's lowest site to a copy of it, less that site's energy. Against 5 measured barriers along steps, r²SCAN+rVV10's median error is 35% (0.27 eV), and against 10 measured Ehrlich–Schwoebel barriers it is 0.15 eV (120% of their mean size), with 0.68 eV the worst. PBEsol's are 39% and 136%, and RPBE's 30% and 98%. Always guessing the median measured value would err by 18% and 0.05 eV (44%), so both miss our marks. It was noticed afterwards that one measured descent probably counts from a trap at the step's brink. Counted so, r²SCAN+rVV10's median error falls to 0.10 eV (85%), which still misses. Real steps have kinks, at which descent can be easier."], "members": [{"member": "a B step (with a triangular microfacet) of Co(0001)", "RPBE": 0.325, "r²SCAN+rVV10": 0.288}, {"member": "a B step (with a triangular microfacet) of fcc Co(111)", "note": "Its own record lists a doubt, and the adatom is only metastable on the surface.", "RPBE": 0.101, "r²SCAN+rVV10": 0.15}, {"member": "a close-packed step of fcc Co(100)", "note": "Its own record lists a doubt, and the adatom is only metastable on the surface.", "RPBE": 0.294, "r²SCAN+rVV10": 0.313}, {"member": "an A step (with a square microfacet) of Co(0001)", "RPBE": 0.425, "r²SCAN+rVV10": 0.267}, {"member": "an A step (with a square microfacet) of fcc Co(111)", "note": "Its own record lists a doubt, and the adatom is only metastable on the surface.", "RPBE": 0.167, "r²SCAN+rVV10": 0.154}], "agreement": {"margin": 0.02, "r²SCAN+rVV10 against RPBE": {"on_each_member's_sign": {"agree": 5, "disagree": 0}, "on_each_pair's_order": {"agree": 6, "disagree": 3, "too_close_to_tell": 1}, "mean_difference": -0.028, "mean_absolute_difference_as_percent_of_the_mean_size": 21.0, "mean_absolute_difference_in_changes_between_members_as_percent_of_their_mean_size": 58.3}}}, {"quantity": "Ehrlich–Schwoebel barrier, by a hop, in eV", "methods_and_checks": ["Plane-wave PAW in the DFT code. Sites and paths were searched on a learned potential that was corrected to each member's first method, and were converged in every semilocal one, while any hybrid's values are single points. The steps lie only four to six rows apart, and wider terraces weren't tried. That, the slab's thinness and its k-mesh can each move a small value by a large part of itself. An Ehrlich–Schwoebel barrier is the descent's saddle less that of the terrace's hop. Against 5 measured barriers along steps, r²SCAN+rVV10's median error is 35% (0.27 eV), and against 10 measured Ehrlich–Schwoebel barriers it is 0.15 eV (120% of their mean size), with 0.68 eV the worst. PBEsol's are 39% and 136%, and RPBE's 30% and 98%. Always guessing the median measured value would err by 18% and 0.05 eV (44%), so both miss our marks. It was noticed afterwards that one measured descent probably counts from a trap at the step's brink. Counted so, r²SCAN+rVV10's median error falls to 0.10 eV (85%), which still misses. Real steps have kinks, at which descent can be easier."], "members": [{"member": "a B step (with a triangular microfacet) of Co(0001)", "RPBE": 1.078, "r²SCAN+rVV10": 1.23}, {"member": "a B step (with a triangular microfacet) of fcc Co(111)", "note": "Its own record lists a doubt, and the adatom is only metastable on the surface.", "RPBE": 1.083, "r²SCAN+rVV10": 1.319}, {"member": "a close-packed step of fcc Co(100)", "note": "Its own record lists a doubt, and the adatom is only metastable on the surface.", "RPBE": 0.824, "r²SCAN+rVV10": 0.635}, {"member": "an A step (with a square microfacet) of Co(0001)", "RPBE": 1.131, "r²SCAN+rVV10": 1.4}, {"member": "an A step (with a square microfacet) of fcc Co(111)", "note": "Its own record lists a doubt, and the adatom is only metastable on the surface.", "RPBE": 1.179}]}, {"quantity": "Ehrlich–Schwoebel barrier, by exchange, in eV", "methods_and_checks": ["Plane-wave PAW in the DFT code. Sites and paths were searched on a learned potential that was corrected to each member's first method, and were converged in every semilocal one, while any hybrid's values are single points. The steps lie only four to six rows apart, and wider terraces weren't tried. That, the slab's thinness and its k-mesh can each move a small value by a large part of itself. An Ehrlich–Schwoebel barrier is the descent's saddle less that of the terrace's hop. Against 5 measured barriers along steps, r²SCAN+rVV10's median error is 35% (0.27 eV), and against 10 measured Ehrlich–Schwoebel barriers it is 0.15 eV (120% of their mean size), with 0.68 eV the worst. PBEsol's are 39% and 136%, and RPBE's 30% and 98%. Always guessing the median measured value would err by 18% and 0.05 eV (44%), so both miss our marks. It was noticed afterwards that one measured descent probably counts from a trap at the step's brink. Counted so, r²SCAN+rVV10's median error falls to 0.10 eV (85%), which still misses. Real steps have kinks, at which descent can be easier."], "members": [{"member": "a B step (with a triangular microfacet) of Co(0001)", "RPBE": 0.139, "r²SCAN+rVV10": 0.148}, {"member": "a B step (with a triangular microfacet) of fcc Co(111)", "note": "Its own record lists a doubt, and the adatom is only metastable on the surface.", "RPBE": 0.111, "r²SCAN+rVV10": 0.27}, {"member": "a close-packed step of fcc Co(100)", "note": "Its own record lists a doubt, and the adatom is only metastable on the surface.", "RPBE": -0.063, "r²SCAN+rVV10": -0.045}, {"member": "an A step (with a square microfacet) of Co(0001)", "RPBE": 0.228, "r²SCAN+rVV10": 0.361}, {"member": "an A step (with a square microfacet) of fcc Co(111)", "note": "Its own record lists a doubt, and the adatom is only metastable on the surface.", "RPBE": 0.272}]}, {"quantity": "energy at the step's foot, from the terrace, in eV", "methods_and_checks": ["Plane-wave PAW in the DFT code. Sites and paths were searched on a learned potential that was corrected to each member's first method, and were converged in every semilocal one, while any hybrid's values are single points. The steps lie only four to six rows apart, and wider terraces weren't tried. That, the slab's thinness and its k-mesh can each move a small value by a large part of itself. It is negative where the step's foot binds the adatom more strongly than the terrace does. It wasn't checked against measurements."], "members": [{"member": "a B step (with a triangular microfacet) of Co(0001)", "RPBE": -0.671, "r²SCAN+rVV10": -0.793}, {"member": "a B step (with a triangular microfacet) of fcc Co(111)", "note": "Its own record lists a doubt, and the adatom is only metastable on the surface.", "RPBE": -0.465, "r²SCAN+rVV10": -0.638}, {"member": "a close-packed step of fcc Co(100)", "note": "Its own record lists a doubt, and the adatom is only metastable on the surface.", "RPBE": -0.489, "r²SCAN+rVV10": -0.942}, {"member": "an A step (with a square microfacet) of Co(0001)", "RPBE": -0.833, "r²SCAN+rVV10": -0.771}, {"member": "an A step (with a square microfacet) of fcc Co(111)", "note": "Its own record lists a doubt, and the adatom is only metastable on the surface.", "RPBE": -0.687}]}, {"quantity": "adsorption energy at the step's foot, in eV", "methods_and_checks": ["Plane-wave PAW in the DFT code. Sites and paths were searched on a learned potential that was corrected to each member's first method, and were converged in every semilocal one, while any hybrid's values are single points. The steps lie only four to six rows apart, and wider terraces weren't tried. That, the slab's thinness and its k-mesh can each move a small value by a large part of itself. An adsorption energy is from the clean slab and the free atom, and is negative where the atom binds. Against 26 measured adsorption energies of metal atoms, nearly all on metals, r²SCAN+rVV10's median error is 26% (0.53 eV; always guessing the measured median gives 15%), and it binds too strongly in 21. That misses our mark of 10%."], "members": [{"member": "a B step (with a triangular microfacet) of Co(0001)", "RPBE": -6.728, "r²SCAN+rVV10": -7.314}, {"member": "a B step (with a triangular microfacet) of fcc Co(111)", "note": "Its own record lists a doubt, and the adatom is only metastable on the surface.", "RPBE": -6.61, "r²SCAN+rVV10": -7.353}, {"member": "a close-packed step of fcc Co(100)", "note": "Its own record lists a doubt, and the adatom is only metastable on the surface.", "RPBE": -6.743, "r²SCAN+rVV10": -7.071}, {"member": "an A step (with a square microfacet) of Co(0001)", "RPBE": -6.847, "r²SCAN+rVV10": -7.3}, {"member": "an A step (with a square microfacet) of fcc Co(111)", "note": "Its own record lists a doubt, and the adatom is only metastable on the surface.", "RPBE": -6.861, "r²SCAN+rVV10": -7.193}], "agreement": {"margin": 0.02, "r²SCAN+rVV10 against RPBE": {"on_each_member's_sign": {"agree": 5, "disagree": 0}, "on_each_pair's_order": {"agree": 2, "disagree": 5, "too_close_to_tell": 3}, "mean_difference": -0.488, "mean_absolute_difference_as_percent_of_the_mean_size": 7.2, "mean_absolute_difference_in_changes_between_members_as_percent_of_their_mean_size": 174.6}}}]}